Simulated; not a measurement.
{"formula": "SrCrSeO6", "space_group": "C2", "property": "refractive index and optical absorption", "method": {"name": "r²SCAN by independent particles, moved to HSE06's gap, without excitons, local fields, phonons or spin–orbit coupling", "program": "dft", "known_error": "We have no test on magnets, and in our tests on 54 other crystals with direct gaps over 1.2 eV, it missed the refractive index measured below the gap by 3% on average."}, "notes": ["The onsets share the error of HSE06's gap. In our tests on 44 magnetic insulators of 3d metals, HSE06 missed the measured gap, mostly an edge of absorption, by 0.7 eV on average, and was usually too wide.", "The remaining notes are on the crystal's structure and ground state.", "r²SCAN can choose the wrong magnetic order, or give one to a crystal that really has none."], "caution": "Some of these results are doubtful; see the notes after them.", "structure": {"cell": {"a": 5.018, "b": 8.44, "c": 5.384, "beta": 91.48}, "sites": [["Sr", "2a", 0, 0, 0], ["Cr", "2b", 0, 0.6734, 0.5], ["Se", "2b", 0, 0.33, 0.5], ["O", "4c", 0.1173, 0.4889, 0.6909], ["O", "4c", 0.1805, 0.1914, 0.6916], ["O", "4c", 0.2051, 0.8041, 0.6961]], "relaxed_in": "r²SCAN", "starting_structure": "a calculated one from the Alexandria database"}, "values": {"refractive_index_at_long_wavelengths": 1.98, "electronic_permittivity": 3.93, "refractive_index_at_589_nm": 2.05, "refractive_index_at_589_nm_by_polarisation": {"at 16° from c": 1.9, "at 16° from b": 2.08, "at 24° from a": 2.15}, "birefringence_at_long_wavelengths": 0.198, "birefringence_at_589_nm": 0.243, "abbe_number": 16, "onset_of_direct_absorption_at_1_per_μm_eV": 2.88, "onset_above_band_gap_eV": 0.0, "onset_of_direct_absorption_at_10_per_μm_eV": 4.23, "direct_absorption_at_589_nm_per_μm": 0, "efficiency_of_an_ideal_solar_cell_0.5_μm_thick_by_direct_absorption_percent": 4.6}, "ground_state": {"method": "r²SCAN", "program": "dft", "energy_above_hull_meV_per_atom": 125, "magnetic_order": "antiferromagnetic"}, "notes_on_the_results": {"notes": ["Every transition is moved up by 1.91 eV, which makes the least direct gap 2.88 eV, as in HSE06. That is also its band gap.", "The transition across r²SCAN's least direct gap is weak: its Kane energy 2|p|²/m is 0.01 eV, as a mean over polarisations. No transition at that point up to 3.0 eV higher has a mean Kane energy of 1 eV.", "Some polarisation reaches 1 per μm at 2.88 eV, and at 2.96 eV all of them do, a spread of 0.08 eV. The first polarisation lies at 32° from a and the last at 4° from c, 89° apart.", "Up to 10 eV, the mean ε₂, smoothed, has peaks of 0.73 at 3.0 eV, 2.6 at 4.5 eV, 3.7 at 6.7 eV and 4.7 at 8.0 eV.", "Sunlight (AM1.5G) offers 2.5 mA/cm² above the band gap of 2.88 eV, of which a film 500 nm thick on a mirror, with no reflection at its front, absorbs 1.9. With only the radiative loss of a perfect absorber with that gap, a film's efficiency would be 4.6%. That is as uncertain as the absorption near the edge.", "The shift exceeds the gap that it corrects, so the strength of the absorption near the edge is uncertain. Where that absorption is strong, the index is uncertain too, even at long wavelengths. In a magnet one shift for all transitions is crude, and those within an ion's own shell, which colour many such crystals, are missing. Its magnetic order, with its orbitals, has less symmetry than the given structure, and so adds to any difference between polarisations. Domains, or warmth, would average that part out.", "The remaining notes are on the crystal's structure and ground state.", "Without a U, the gap in r²SCAN of a compound with moments on an open d shell can be several times too narrow."]}, "run_times": {"this_property": ["HSE06 single point with band energies (18 atoms, 32 k-points, bands at 2 k-points, spin-polarised): 81 s on 16 vCPUs (AMD EPYC).", "r²SCAN single point with independent-particle optics, 2 runs (18 atoms, 192 k-points, spin-polarised): 68 s (1 k-point for the optics, 44 empty bands) and 16 min (71 empty bands) on 16 vCPUs (AMD EPYC).", "Together these used 4.9 vCPU-hours."]}}